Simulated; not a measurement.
{"formula": "Na2Mg3Cl8", "space_group": "R-3m", "property": "spin–orbit splittings at the band edges", "method": {"name": "r²SCAN with spin–orbit coupling", "program": "dft", "known_error": "In our tests on 11 semiconductors with no atom heavier than tellurium, r²SCAN's split-off energies were typically 5% under the measured ones (in Carrier and Wei, arXiv:cond-mat/0403409), while its gaps are usually too narrow, and its spin splittings have had only one test against measurement (Sakano et al., arXiv:1205.3005)."}, "notes": ["The bands, and so the gap, were made self-consistent with spin–orbit coupling, with no atom moved.", "The crystal has an inversion, which with time reversal keeps every level twofold, so no band's spins are split.", "Coordinates of k are in the reciprocal axes of the conventional cell.", "The remaining notes are on the crystal's structure and ground state.", "The gap of a halide in r²SCAN is typically 25 to 35% too narrow, by our tests."], "structure": {"cell": {"a": 7.353, "c": 19.523}, "sites": [["Na", "6c", 0, 0, 0.3417], ["Mg", "9d", 0.5, 0, 0.5], ["Cl", "6c", 0, 0, 0.0963], ["Cl", "18h", 0.1585, 0.8415, 0.2388]], "relaxed_in": "r²SCAN", "starting_structure": "a calculated one, made by putting other elements into a structure from the Materials Project or the Crystallography Open Database and relaxing it with the learned potential PET-OMat"}, "values": {"r²SCAN_gap_without_the_coupling_eV": 5.96, "r²SCAN_gap_with_the_coupling_eV": 5.95, "valence_top_at": "zone-boundary point k = (0, 0, 1.5)", "conduction_bottom_at": "Γ", "valence_spin_splitting_meV": 0, "valence_spin_splitting_coefficient_α_eV_Å": 0, "conduction_spin_splitting_meV": 0, "conduction_spin_splitting_coefficient_α_eV_Å": 0}, "ground_state": {"method": "r²SCAN", "program": "dft", "energy_above_hull_meV_per_atom": 1, "magnetic_order": "none"}, "notes_on_the_results": {"notes": ["Without the coupling, neither edge is a threefold level that lies clear of the other bands, so no split-off energy is given."]}, "run_times": {"this_property": ["r²SCAN+SOC single point with band energies (13 atoms, 3×3×3 k-mesh, with a search for the band edges over many further k-points): 8 s on 16 vCPUs (Intel Xeon)."]}}